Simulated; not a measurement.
{"formula": "Ag2SiF6", "space_group": "C2/m", "property": "Bader charges", "method": {"name": "r²SCAN, with Bader's analysis of the density", "program": "our DFT code", "known_error": "In our tests on over 100 crystals, our DFT code's and VASP's mean charges of an element differed by 0.01 e in the median, and by about 0.3 e at most, in perchlorates, where our DFT code's match a calculation with all the electrons."}, "notes": ["A Bader charge is not an oxidation state: in a salt it's usually smaller, and in an alloy it also counts how the atoms share the space.", "Our own script averages the atoms' charges, and gives any maximum of the density on a bond between two like atoms of a non-metal or metalloid to those atoms.", "The remaining notes are on the crystal's structure and ground state.", "r²SCAN puts Cu's and Ag's filled d levels too high, so such a compound's gap is typically 1 to 2 eV too narrow, and can close."], "values": {"mean_charges_e": {"Ag": 0.83, "Si": 3.41, "F": -0.85}, "mean_basin_volumes_Å3": {"Ag": 18.4, "Si": 2.3, "F": 12.7}}, "structure": {"cell": {"a": 9.437, "b": 5.348, "c": 5.894, "beta": 128.36}, "sites": [["Ag", "4i", 0.222, 0, 0.7162], ["Si", "2a", 0, 0, 0], ["F", "4i", 0.219, 0, 0.3042], ["F", "8j", 0.048, 0.2238, 0.8531]], "relaxed_in": "r²SCAN", "starting_structure": "a calculated one from the Alexandria database"}, "ground_state": {"method": "r²SCAN", "program": "our DFT code", "energy_above_hull_meV_per_atom": 0, "magnetic_order": "none"}, "notes_on_the_results": {"notes": ["The remaining notes are on the crystal's structure and ground state.", "The crystal's relaxation began in space group P2_1/c with 18 atoms in the primitive cell, and ended within 0.03 Å of the higher symmetry of space group C2/m."]}, "run_times": {"this_property": ["Our DFT code, r²SCAN single point with Bader charges (9 atoms, 320 k-points): 16 s on 4 vCPUs (AMD EPYC)."]}}